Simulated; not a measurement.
{"property": "formation energy and charge levels of a defect in a 2D semiconductor or insulator", "host": "monolayer InSe (GaSe type)", "formula": "InSe", "defect": "a vacancy on a site of In beside a vacancy on a site of Se", "symbol": "v_In–v_Se", "series": ["Atoms on a site of In, beside a vacancy on a site of Se, in monolayer InSe, with what is put in changing", "Monolayers with a vacancy on the site of a cation beside a vacancy on the site of an anion, with the host changing"], "method": "Plane-wave PAW DFT in our DFT code, on a free-standing monolayer that repeats only in its plane, with no symmetry and no vibrations. r²SCAN+rVV10 made 76 rough relaxations in a cell of 36 sites at one k-point, from different sites, remade bonds, random moves and net spins, and from the lowest neutral shapes among 120 relaxations in the learned potential PET-MAD and in another. r²SCAN+rVV10 relaxed the lowest few at each charge in the main cell of 144 sites at Γ, and HSE06, which has no dispersion here, relaxed the lowest few of those, and each charge's shape at the next. r²SCAN+rVV10 also tried HSE06's lowest. rev-vdW-DF2 relaxed only r²SCAN+rVV10's lowest, or failing that HSE06's. Each of these three functionals has its own lattice, which is held. Forces were brought under 0.025 eV/Å. The charges from −2 to +2 were tried. The screened hybrid is a single point on HSE06's structure. It is r²SCAN with a share of exact exchange that follows the sheet's calculated screening, from 14% at short range to 100% at long range. Spin–orbit coupling is only in the values that name it, which are single points with any moment along the normal. Each listed charge's lowest state in the main cell was tested by our DFT code's search for lower electronic states. A charged cell is corrected to a lone defect by our own form of the dielectric-slab correction (after Komsa and others, Phys. Rev. X 4, 031044), with r²SCAN+rVV10's static polarisabilities and the far atoms' potentials.", "lab_check_and_known_error": "This kind missed its lab check for levels, sites and ionisation energies, and passed it for the type of doping. The levels were measured by tunnelling in Mo and W dichalcogenides on substrates, while these sheets are free, and are themselves uncertain by 0.1 to 0.35 eV. With spin–orbit shifts added, HSE06's one-electron levels missed 21 measured depths by 0.30 eV on average (14% of the gap, against a mark of 10%), mostly by being shallower, and ordered 87% of clearly different pairs rightly. Its charge transition levels missed 12 by 0.29 eV (15%), the screened hybrid's by 0.27 (14%), and both ordered only 55% rightly. HSE06 had the measured type of doping in 24 of 26 cases, and the site, shape or spin in 10 of 14, some of them measured on thicker crystals, and two hosts' ionisation energies missed by 3% on average. Before doubtful measurements were set aside those were 25 of 29, 10 of 15 and, for three hosts, 6%. No formation energy was checked against a measurement. In r²SCAN+rVV10, and mostly in Mo and W dichalcogenides, a cell about twice as large moved formation energies and levels by 0.02 eV on average (under 1% of the mean energy or gap), though a shallow carrier's can move by 0.2. In that functional VASP repeated 49 formation energies to 0.02 eV on average (0.7% of their mean size), and 99 levels to under 0.01 eV (0.3% of the gap). In 59 cases from across this kind, a search with three times the starts found an HSE06 state that was over 0.1 eV lower (4% of a typical gap) at 10 of 195 charges, by up to 0.85 eV, though at none in a Mo or W dichalcogenide.", "definitions": "A defect counts as named while its guests stay near their sites and no other atom leaves its own by most of a bond. Other defects of the same atoms, such as swaps, weren't searched in full. Charge transition levels are thermodynamic, between the lowest shapes and spins found at each charge, and include the weakly screened energy of charging a sheet in vacuum. Of the band gaps, only the screened hybrid's and G₀W₀'s have that energy too, so a level just beyond another method's edge (a negative depth) can be inside a free sheet's gap. The screened hybrid's depths can be a few tenths of an eV too large, as its gap is mostly wider than G₀W₀'s and lacks spin–orbit coupling. A substrate or a dielectric would narrow the gap, and make donors and acceptors shallower. A carrier spreads over the cell if its mean weight on the outer half of the atoms is over 60% of that on all. A charge that is only such a carrier isn't counted, and a method that doesn't hold a charge has no value for its levels. A defect that is positive at mid-gap acts as a donor, and one that is negative as an acceptor, while a neutral one may still be a deep trap. There two charges are given where a level lies within 0.1 eV, and a neutral defect's spread carrier counts as given up. The screening length is 2π times the in-plane polarisability. One-electron levels are Kohn–Sham eigenvalues above that method's valence band, aligned by the far atoms with no charge correction. They're among the ten bands on either side of the last filled one, less those that spread over the cell. Without spin or spin–orbit coupling each holds two electrons. HSE06's solid reservoirs have r²SCAN+rVV10's cells, which are scaled to its own minimum unless they hold layers, chains or molecules. In a limit that is rich in one of the host's elements, the monolayer sets the other's, and no further compound is considered. A method in which the monolayer is unstable against its elements has no such limits. Heights count from the bent sheet, and nearest atoms are in Å from the defect's middle, with z along the normal. Moments are Hirshfeld's. A small v is a vacancy.", "notes": ["v_In–v_Se(0) is counted, in r²SCAN+rVV10 and the runs that start from it, with another shape. There: A site of In is empty, and around it Se–Se is 3.28 Å, against 4.01 Å in the perfect sheet. A site of Se is empty, and around it In–In is 3.43 Å, against 4.01 Å in the perfect sheet. The two sites are 2.65 Å apart. Of the host's atoms, these have drawn together: In–Se from 4.67 to 2.84 Å (×2). The sheet bends by 0.2 Å across the cell.", "In r²SCAN+rVV10 the level to the charge -2 lies well inside the conduction band, and isn't listed."], "host_values": {"lattice_constants_Å": {"HSE06": [4.039], "r²SCAN+rVV10": [4.007], "rev-vdW-DF2": [4.049]}, "bonds_in_HSE06_Å": {"In–Se": [2.65], "In–In": [2.8]}, "band_gap_eV": {"HSE06": 2.27, "screened hybrid": 3.18, "r²SCAN+rVV10": 2.07, "rev-vdW-DF2": 1.46, "r²SCAN+rVV10 with spin–orbit coupling": 2.05, "G₀W₀ from r²SCAN, on HSE06's structure": 3.02}, "valence_band_from_the_vacuum_eV": {"HSE06": -6.43, "screened hybrid": -6.95, "r²SCAN+rVV10": -6.27, "rev-vdW-DF2": -6.16, "r²SCAN+rVV10 with spin–orbit coupling": -6.24}, "static_screening_length_in_r²SCAN+rVV10_Å": 40.1, "carriers_trapped_by_the_perfect_sheet": {"about": "In the same cells and methods, the sheet with no defect was searched for a pair of holes or of electrons that traps itself, from joined atoms and broken bonds, and in HSE06 for a single carrier, from a few distortions. A positive depth means that they are lower trapped than in the band, and a negative one that the state is metastable. No barrier to trapping was calculated, and none of this was checked against a measurement.", "states": [{"carriers": "a hole", "structure_in_HSE06": "No bond is made or broken. The largest moment is 0.09 μB, on Se.", "transition": "(+1/0)", "above_the_valence_band_eV": {"HSE06": -0.24, "screened hybrid": 0.2}}, {"carriers": "two holes", "structure_in_HSE06": "One In lies 1.09 Å outwards from a site of In, with 3 Se at 2.52 Å. One In lies 1.09 Å outwards from a site of In, with 3 Se at 2.52 Å. Those two sites are 2.80 Å apart, one above the other.", "transition": "(+2/0)", "above_the_valence_band_eV": {"HSE06": -0.41, "screened hybrid": -0.05, "r²SCAN+rVV10": -0.74}}]}, "formation_energy_eV_per_formula_unit": {"HSE06": -1.29, "r²SCAN+rVV10": -1.2, "rev-vdW-DF2": -0.89}}, "formation_energy_when_neutral_eV": {"caution": "Some of these results are doubtful; see the notes after them.", "from solid In (I4/mmm) and solid Se (P3_121)": {"HSE06": 4.13, "r²SCAN+rVV10": 4.1, "rev-vdW-DF2": 3.47}, "In-rich": {"HSE06": 2.84, "r²SCAN+rVV10": 2.91, "rev-vdW-DF2": 2.58}, "Se-rich": {"HSE06": 2.84, "r²SCAN+rVV10": 2.91, "rev-vdW-DF2": 2.58}, "notes_on_the_results": {"caution": ["At the charge 0, r²SCAN+rVV10 has another shape or spin than HSE06, and rev-vdW-DF2 starts from that."]}}, "energy_to_part_it_into_its_two_neutral_defects_eV": {"HSE06": 1.45, "r²SCAN+rVV10": 1.15, "rev-vdW-DF2": 0.99}, "charge_with_the_Fermi_level_at_mid_gap": {"HSE06": "+1 or 0 or -1", "screened hybrid": "+1 or 0 or -1", "r²SCAN+rVV10": "0 or -1", "rev-vdW-DF2": "+1 or 0"}, "charges_stable_within_the_gap": {"HSE06": [1, 0, -1], "screened hybrid": [1, 0, -1]}, "charge_transition_levels": [{"transition": "(+2/+1)", "from_the_vacuum_eV": {"HSE06": -7.05, "screened hybrid": -7.14, "r²SCAN+rVV10": -7.06, "rev-vdW-DF2": -6.98, "r²SCAN+rVV10 with spin–orbit coupling": -7.05}, "above_the_valence_band_eV": {"HSE06": -0.61, "screened hybrid": -0.19, "r²SCAN+rVV10": -0.79, "rev-vdW-DF2": -0.82, "r²SCAN+rVV10 with spin–orbit coupling": -0.81}, "below_the_conduction_band_eV": {"HSE06": 2.88, "screened hybrid": 3.37, "r²SCAN+rVV10": 2.86, "rev-vdW-DF2": 2.29, "r²SCAN+rVV10 with spin–orbit coupling": 2.85}, "notes_on_the_results": {"caution": ["In HSE06 and the screened hybrid the perfect sheet's own level for trapped holes is deeper than this one or within 0.2 eV of it, so in this step the defect holds them little better, if at all."]}}, {"transition": "(+1/0)", "caution": "Some of these results are doubtful; see the notes after them.", "from_the_vacuum_eV": {"HSE06": -5.34, "screened hybrid": -5.43, "r²SCAN+rVV10": -5.47, "rev-vdW-DF2": -5.51, "r²SCAN+rVV10 with spin–orbit coupling": -5.47}, "above_the_valence_band_eV": {"HSE06": 1.09, "screened hybrid": 1.51, "r²SCAN+rVV10": 0.8, "rev-vdW-DF2": 0.65, "r²SCAN+rVV10 with spin–orbit coupling": 0.77}, "below_the_conduction_band_eV": {"HSE06": 1.18, "screened hybrid": 1.67, "r²SCAN+rVV10": 1.28, "rev-vdW-DF2": 0.82, "r²SCAN+rVV10 with spin–orbit coupling": 1.27}, "notes_on_the_results": {"caution": ["At the charge 0, r²SCAN+rVV10 has another shape or spin than HSE06, and rev-vdW-DF2 starts from that."]}}, {"transition": "(0/-1)", "caution": "Some of these results are doubtful; see the notes after them.", "from_the_vacuum_eV": {"HSE06": -5.2, "screened hybrid": -5.26, "r²SCAN+rVV10": -5.24, "rev-vdW-DF2": -5.3, "r²SCAN+rVV10 with spin–orbit coupling": -5.23}, "above_the_valence_band_eV": {"HSE06": 1.23, "screened hybrid": 1.69, "r²SCAN+rVV10": 1.03, "rev-vdW-DF2": 0.86, "r²SCAN+rVV10 with spin–orbit coupling": 1.01}, "below_the_conduction_band_eV": {"HSE06": 1.04, "screened hybrid": 1.49, "r²SCAN+rVV10": 1.04, "rev-vdW-DF2": 0.6, "r²SCAN+rVV10 with spin–orbit coupling": 1.04}, "notes_on_the_results": {"caution": ["At the charge 0, r²SCAN+rVV10 has another shape or spin than HSE06, and rev-vdW-DF2 starts from that."]}}], "agreement_of_the_methods": "HSE06, r²SCAN+rVV10 and rev-vdW-DF2 agree on the sign of the formation energy from the elements, and span 0.66 eV, or 16% of the largest. HSE06, screened hybrid, r²SCAN+rVV10 and rev-vdW-DF2 agree on its charge at mid-gap, though a level lies close to there. From the vacuum, the 4 functionals' (+2/+1) levels span 0.16 eV, or 7% of HSE06's gap. From the vacuum, the 4 functionals' (+1/0) levels span 0.17 eV, or 7% of HSE06's gap. From the vacuum, the 4 functionals' (0/-1) levels span 0.10 eV, or 4% of HSE06's gap.", "states": [{"charge": 2, "method": "HSE06", "net_spin_μB": 1, "structure": "One Se lies 1.21 Å inwards and 0.66 Å sideways from a site of Se, with 3 In at 2.64, 2.72 and 2.78 Å. A site of In is empty, and around it In–Se is 4.04 Å, against 4.68 Å in the perfect sheet. A site of Se is empty, and around it In–In is 5.02 Å, against 4.04 Å in the perfect sheet. The sheet bends by 0.3 Å across the cell.", "largest_moments_μB": ["Se 0.30", "In 0.16", "In 0.11", "Se 0.11", "Se 0.08", "Se 0.06"], "Bader_charges_e": ["Se -0.77"], "one_electron_levels_in_the_gap_eV": {"HSE06": ["1.94: up, empty, 71% on In, 29% on Se", "0.65: down, empty, 64% on Se, 36% on In", "1.95: down, empty, 71% on In, 29% on Se"], "r²SCAN+rVV10 with spin–orbit coupling": ["0.23: empty", "1.55 (×2): empty"]}, "charge_correction_eV": 2.65, "nearest_atoms": ["Se 0.62 -0.87 1.34", "Se -2.76 -1.14 2.18", "In -0.43 -0.42 -1.05", "In 3.16 -0.01 0.95", "In 1.04 -3.60 1.01", "In -3.33 3.64 1.46", "In 1.68 3.71 1.14", "Se 3.05 -4.60 2.43", "Se 5.00 -1.23 2.41", "Se -0.80 -4.67 2.56", "Se 3.19 2.15 2.53", "Se 1.17 5.71 2.70", "Se -2.89 5.79 2.81", "In -2.95 -3.63 1.43"]}, {"charge": 1, "method": "HSE06", "net_spin_μB": 0, "structure": "One In lies 1.06 Å inwards and 0.44 Å sideways from a site of In, with 5 Se at 2.75 (×2), 2.77 and 2.81 (×2) Å. A site of In is empty, and around it Se–Se is 3.36 Å, against 4.04 Å in the perfect sheet. A site of Se is empty, and around it In–In is 5.15 Å, against 4.04 Å in the perfect sheet. The sheet bends by 0.2 Å across the cell.", "Bader_charges_e": ["In +1.17"], "one_electron_levels_in_the_gap_eV": {"HSE06": ["0.10: filled, 63% on Se, 37% on In", "2.07: empty, 70% on In, 30% on Se"], "r²SCAN+rVV10 with spin–orbit coupling": ["0.11 (×2): filled", "1.66 (×2): empty"]}, "charge_correction_eV": 0.67, "nearest_atoms": ["In 0.00 -1.07 -0.41", "Se 1.68 -1.53 1.80", "Se -1.68 -1.53 1.81", "Se 0.00 1.33 -1.78", "Se -1.83 -1.76 -2.33", "Se 1.83 -1.76 -2.34", "In -2.58 3.15 1.35", "In 2.57 3.15 1.35", "In 2.02 -4.27 -1.52", "In -2.02 -4.26 -1.52", "In 1.98 -4.15 1.26", "In -1.98 -4.14 1.26", "In -2.10 2.84 -1.37", "In 2.10 2.84 -1.38", "Se 2.04 5.23 2.80", "Se -2.04 5.23 2.80", "In 4.08 -0.65 -1.51", "In -4.08 -0.59 1.26", "In -4.08 -0.64 -1.50", "In 4.08 -0.58 1.26"], "next_states_found": [{"higher_by_eV": {"HSE06": 0.02}, "net_spin_μB": 0, "structure": "One Se lies 1.23 Å inwards and 0.70 Å sideways from a site of Se, with 3 In at 2.66, 2.71 and 2.78 Å. A site of In is empty, and around it In–Se is 4.41 Å, against 4.68 Å in the perfect sheet. A site of Se is empty, and around it In–In is 5.05 Å, against 4.04 Å in the perfect sheet. The sheet bends by 0.3 Å across the cell."}]}, {"charge": 0, "method": "HSE06", "net_spin_μB": 1, "structure": "One Se lies 1.31 Å inwards and 0.78 Å sideways from a site of Se, with 3 In at 2.67, 2.71 and 2.77 Å. A site of In is empty, and around it In–Se is 4.63 Å, against 4.68 Å in the perfect sheet. A site of Se is empty, and around it In–In is 3.55 Å, against 4.04 Å in the perfect sheet. The sheet bends by 0.3 Å across the cell.", "largest_moments_μB": ["In 0.25", "In 0.23", "In 0.09", "In 0.09"], "Bader_charges_e": ["Se -0.77"], "one_electron_levels_in_the_gap_eV": {"HSE06": ["0.08: up, filled, 67% on Se, 33% on In", "0.29: up, filled, 76% on Se, 24% on In", "0.57: up, filled, 64% on In, 36% on Se", "0.09: down, filled, 67% on Se, 33% on In", "0.30: down, filled, 76% on Se, 24% on In", "1.39: down, empty, 68% on In, 32% on Se"], "r²SCAN+rVV10 with spin–orbit coupling": ["0.03 (×2): filled", "0.21 (×2): filled", "0.42: filled", "0.96: empty"]}, "nearest_atoms": ["Se -0.51 -0.86 1.24", "In 2.64 3.44 1.48", "In -0.91 3.48 1.34", "Se 2.78 -1.28 2.71", "In 0.47 -0.39 -1.20", "In -3.07 0.00 0.95", "In -1.02 -3.58 1.00", "Se -4.96 -1.21 2.40", "Se -2.98 2.17 2.45", "Se -3.06 -4.59 2.41", "Se 4.69 2.28 2.74", "In 4.79 -0.16 1.65", "Se 0.75 -4.72 2.57", "In 2.91 -3.54 1.54", "Se -1.16 5.74 2.69", "Se 2.82 5.77 2.73"], "next_states_found": [{"higher_by_eV": {"HSE06": 0.08}, "net_spin_μB": 1, "structure": "A site of In is empty, and around it Se–Se is 3.29 Å, against 4.04 Å in the perfect sheet. A site of Se is empty, and around it In–In is 3.62 Å, against 4.04 Å in the perfect sheet. The two sites are 2.65 Å apart. Of the host's atoms, these have drawn together: In–Se from 4.68 to 2.84 Å and In–Se from 4.68 to 2.85 Å. The sheet bends by 0.2 Å across the cell."}]}, {"charge": -1, "method": "HSE06", "net_spin_μB": 0, "structure": "One Se lies 1.31 Å from the sheet's middle plane, in a hollow, with 3 In at 2.69, 2.71 and 2.75 Å. A site of In is empty, and around it In–Se is 4.72 Å, against 4.68 Å in the perfect sheet. A site of Se is empty, and around it In–In is 3.01 Å, against 4.04 Å in the perfect sheet. A site of Se is empty, and around it In–In is 4.12 Å, against 4.04 Å in the perfect sheet. Of the host's atoms, these have drawn together: In–In from 4.04 to 3.01 Å. The sheet bends by 0.3 Å across the cell.", "Bader_charges_e": ["Se -0.78"], "one_electron_levels_in_the_gap_eV": {"HSE06": ["0.16: filled, 66% on Se, 34% on In", "0.33: filled, 77% on Se, 23% on In", "0.64: filled, 60% on In, 40% on Se"], "r²SCAN+rVV10 with spin–orbit coupling": ["0.18 (×2): filled", "0.43 (×2): filled", "0.58 (×2): filled"]}, "charge_correction_eV": 0.66, "nearest_atoms": ["Se -0.49 -0.87 1.24", "In 2.36 3.36 1.60", "In -0.65 3.37 1.52", "In 0.47 -0.33 -1.22", "Se 2.80 -1.31 2.77", "In -3.03 0.03 0.97", "In -1.02 -3.57 1.00", "Se -2.91 2.16 2.51", "Se 4.59 2.28 2.76", "Se -4.95 -1.20 2.40", "Se -3.06 -4.59 2.41", "In 4.75 -0.13 1.65", "Se 0.75 -4.73 2.57", "In 2.90 -3.54 1.54", "Se -1.15 5.76 2.70", "Se 2.80 5.78 2.73"], "next_states_found": [{"higher_by_eV": {"HSE06": 0.13}, "net_spin_μB": 0, "structure": "A site of In is empty, and around it Se–Se is 3.27 Å, against 4.04 Å in the perfect sheet. A site of Se is empty, and around it In–In is 3.05 Å, against 4.04 Å in the perfect sheet. The two sites are 2.65 Å apart. Of the host's atoms, these have drawn together: In–In from 4.04 to 3.05 Å, In–Se from 4.68 to 2.85 Å and In–Se from 4.68 to 2.87 Å. The sheet bends by 0.2 Å across the cell."}]}], "lowest_neutral_shapes_of_the_search": [{"method": "r²SCAN+rVV10, roughly, in the small cell", "above_the_lowest_eV": 0.0, "net_spin_μB": 1, "structure": "A site of In is empty, and around it Se–Se is 3.29 Å, against 4.01 Å in the perfect sheet. A site of Se is empty, and around it In–In is 3.59 Å, against 4.01 Å in the perfect sheet. The two sites are 2.65 Å apart. Of the host's atoms, these have drawn together: In–Se from 4.67 to 2.83 Å and In–Se from 4.67 to 2.85 Å."}, {"method": "r²SCAN+rVV10, roughly, in the small cell", "above_the_lowest_eV": 0.03, "net_spin_μB": 1, "structure": "One Se lies 1.26 Å inwards and 0.79 Å sideways from a site of Se, with 3 In at 2.68, 2.73 and 2.76 Å. A site of In is empty, and around it In–Se is 4.24 Å, against 4.67 Å in the perfect sheet. A site of Se is empty, and around it In–In is 3.54 Å, against 4.01 Å in the perfect sheet."}, {"method": "r²SCAN+rVV10, roughly, in the small cell", "above_the_lowest_eV": 0.34, "net_spin_μB": 1, "structure": "A site of In is empty, and around it Se–Se is 3.45 Å, against 4.01 Å in the perfect sheet. A site of Se is empty, and around it In–In is 4.78 Å, against 4.01 Å in the perfect sheet. The two sites are 2.65 Å apart."}], "run_times": ["r²SCAN+rVV10 single point in our DFT code (36 atoms): 12 s on 4 vCPUs (AMD EPYC).", "r²SCAN+rVV10 rough relaxations of the search, up to eight in turn, in our DFT code, 16 runs (34 atoms): 61 to 2,017 s each on 4 vCPUs (AMD EPYC, Intel Xeon).", "relaxations with a learned potential, and not DFT (34 atoms): 14 s on one shared H100.", "relaxations with the learned potential PET-MAD, and not DFT (34 atoms): 65 s on 16 vCPUs (Intel Xeon).", "r²SCAN+rVV10 single point in our DFT code, 6 runs (142 to 144 atoms): 79 to 352 s each on 16 vCPUs (AMD EPYC, Intel Xeon).", "r²SCAN+rVV10 relaxation in our DFT code, 13 runs (142 atoms): 135 to 1,355 s each on 16 vCPUs (AMD EPYC, Intel Xeon).", "HSE06 single point in our DFT code (144 atoms): 15 s on one H200.", "HSE06 relaxation in our DFT code, 4 runs (142 atoms): 816 to 4,355 s each on 16 vCPUs (AMD EPYC, Intel Xeon).", "HSE06 relaxation in our DFT code, 13 runs (142 atoms): 13 to 26 s each on one H200.", "HSE06 search for a lower electronic state in our DFT code, 2 runs (142 atoms): 54 to 55 s each on one H100.", "r²SCAN+rVV10 search for a lower electronic state in our DFT code, 6 runs (142 atoms): 367 to 717 s each on 16 vCPUs (AMD EPYC, Intel Xeon).", "screened hybrid single point in our DFT code (144 atoms): 53 s on one H200.", "screened hybrid single point with a search for a lower electronic state in our DFT code (142 atoms): 182 s on one H100.", "rev-vdW-DF2 single point in our DFT code (144 atoms): 48 s on 16 vCPUs (AMD EPYC).", "rev-vdW-DF2 relaxation with a search for a lower electronic state in our DFT code, 4 runs (142 atoms): 161 to 810 s each on 16 vCPUs (Intel Xeon).", "r²SCAN+rVV10 spin–orbit single point in our DFT code (144 atoms): 18 s on one H200.", "r²SCAN+rVV10 spin–orbit single point with a search for a lower electronic state in our DFT code (142 atoms): 53 s on one H100.", "HSE06 search for a lower electronic state in our DFT code, in which at least one calculation stopped for want of memory, 2 runs (142 atoms): 1,577 to 1,821 s each on 16 vCPUs (Intel Xeon).", "HSE06 search for a lower electronic state in our DFT code, 2 runs (142 atoms): 775 to 929 s each on 60 vCPUs (AMD EPYC).", "screened hybrid single point with a search for a lower electronic state in our DFT code, 3 runs (142 atoms): 66 to 154 s each on one H200.", "r²SCAN+rVV10 spin–orbit single point with a search for a lower electronic state in our DFT code, 3 runs (142 atoms): 16 to 47 s each on one H200.", "HSE06 search for a lower electronic state in our DFT code, 2 runs (142 atoms): 41 to 50 s each on one H200.", "r²SCAN+rVV10 search for a lower electronic state in our DFT code, in which at least one calculation stopped for want of memory, 2 runs (142 atoms): 239 to 423 s each on 16 vCPUs (Intel Xeon).", "r²SCAN+rVV10 search for a lower electronic state in our DFT code (142 atoms): 14 s on one H200.", "r²SCAN+rVV10 search for a lower electronic state in our DFT code (142 atoms): 174 s on 60 vCPUs (Intel Xeon)."]}